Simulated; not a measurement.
{"formula": "SrLaCuO4", "space_group": "I4mm", "property": "relaxed structure and formation energy", "method": {"name": "r²SCAN", "program": "dft", "known_error": "On oxides and halides in our tests, it missed measured formation enthalpies by 0.07 eV per atom and volumes by 1% on average. Its competing phases and elements may have used any of our builds. Put on one zero, their energies agreed within 0.13 meV per atom in nine of ten, but about one magnetic run in fifty ended in another state."}, "notes": ["A learned potential took the relaxation's first steps, and DFT finished it. No distortion of lower symmetry was looked for, except any that an order of spins or orbitals brings, so the crystal may be unstable against one.", "The hull is built from a list of measured and predicted phases of these elements, in the same method. Most of those were relaxed by a learned potential and then loosely by DFT, which in a few left the potential's cell as it was.", "In our tests the cohesive energies of 22 transition metals missed by 0.4 eV per atom on average, and a compound carries its elements' errors in proportion.", "A label such as O1 counts that element's sites, in the structure's order.", "The formation energy is relative to fcc Sr (ferromagnetic in r²SCAN, unlike the real metal; the moments lower that metal by about 8 meV per Sr atom), double hcp La, fcc Cu and O₂ molecules.", "Our list of phases has no other structure of this formula, so none was compared.", "The relaxed crystal is itself among the listed phases, one from the Materials Project.", "Its gap is called direct or indirect in the zone of the magnetic cell, which is twice as large as the crystal's primitive cell and folds its bands.", "r²SCAN can choose the wrong magnetic order, or give one to a crystal that really has none."], "caution": "Some of these results are doubtful; see the notes after them.", "values": {"formation_energy_eV_per_atom": -2.497, "energy_above_hull_meV_per_atom": 0, "cohesive_energy_eV_per_atom": 5.5, "band_gap_eV": 0.68, "gap_is_direct": true, "least_direct_gap_eV": 0.68, "density_g_per_cm3": 6.41, "volume_Å3_per_atom": 13.11, "magnetic_order": "antiferromagnetic", "kind_of_order_is_decided_in_this_method": true, "net_moment_μB_per_formula_unit": 0.0, "dimensions_of_bonding": 3, "is_polar": true, "nearest_neighbours_Å": {"Cu–O": 1.92, "La–O": 2.37, "Sr–O": 2.46}, "neighbours": {"Sr": "9 O (1 at 2.46, 4 at 2.63 and 4 at 2.74 Å)", "La": "9 O (1 at 2.37, 4 at 2.55 and 4 at 2.73 Å)", "Cu": "6 O (4 at 1.92, 1 at 2.07 and 1 at 2.08 Å) [CuO₆ octahedron]", "O1": "1 Cu at 2.08 Å, 1 La at 2.37 Å and 4 Sr at 2.74 Å", "O2": "1 Cu at 2.07 Å, 1 Sr at 2.46 Å and 4 La at 2.73 Å", "O3": "2 Cu at 1.92 Å (174° apart), 2 La at 2.55 Å and 2 Sr at 2.63 Å"}, "shortest_distances_of_other_pairs_Å": {"Sr–Cu": 3.2, "La–Cu": 3.24, "Sr–La": 3.47, "Sr–Sr": 3.84, "La–La": 3.84, "Cu–Cu": 3.84}, "lowest_mixture_of_other_formulas": [{"formula": "Sr4Cu2O7", "space_group": "P2_1/c", "share_of_atoms": 0.464, "formation_energy_eV_per_atom": -2.198, "structure_is_from": "the Materials Project"}, {"formula": "LaCuO3", "space_group": "R-3c", "share_of_atoms": 0.357, "formation_energy_eV_per_atom": -2.266, "structure_is_from": "the Materials Project"}, {"formula": "La2O3", "space_group": "P-3m1", "share_of_atoms": 0.179, "formation_energy_eV_per_atom": -3.683, "structure_is_from": "the Materials Project"}], "energy_above_that_mixture_meV_per_atom": -10}, "structure": {"cell": {"a": 3.841, "c": 12.446}, "sites": [["Sr", "2a", 0, 0, 0], ["La", "2a", 0, 0, 0.279], ["Cu", "2a", 0, 0, 0.6364], ["O", "2a", 0, 0, 0.4691], ["O", "2a", 0, 0, 0.8027], ["O", "4b", 0, 0.5, 0.1441]], "relaxed_in": "r²SCAN", "before_relaxation": {"source": "a calculated one from the Materials Project", "space_group": "I4mm", "cell": {"a": 3.87, "c": 12.567}, "sites": [["Sr", "2a", 0, 0, 0], ["La", "2a", 0, 0, 0.2794], ["Cu", "2a", 0, 0, 0.6377], ["O", "2a", 0, 0, 0.4658], ["O", "2a", 0, 0, 0.8041], ["O", "4b", 0, 0.5, 0.1452]]}}, "notes_on_the_results": {"notes": ["Through its 9 O, Sr shares faces with 4 Sr, 1 La and 4 Cu, edges with 4 La, and corners with 4 Sr, 4 La and 1 Cu. Through its 9 O, La shares faces with 1 Sr, 4 La and 4 Cu, edges with 4 Sr, and corners with 4 Sr, 4 La and 1 Cu. Through its 6 O, Cu shares faces with 4 Sr and 4 La, and corners with 1 Sr, 1 La and 4 Cu (Cu–O–Cu 174°).", "Without a U, the gap in r²SCAN of a compound with moments on an open d shell can be several times too narrow."]}, "run_times": {"relaxation_and_ground_state": ["r²SCAN single point, 7 runs: from 7 s (7 atoms, 288 k-points, light settings) to 32 s (7 atoms, 972 k-points, spin-polarised) on 4 vCPUs (Intel Xeon), summing to 1.9 min.", "r²SCAN single point, 2 runs (14 atoms, spin-polarised): 10 s (200 k-points) and 12 s (144 k-points, light settings) on 16 vCPUs (AMD EPYC).", "r²SCAN relaxation, 2 runs (spin-polarised): 10 s (14 atoms, 120 k-points, 5 steps) and 13 s (7 atoms, 400 k-points, 6 steps) on 16 vCPUs (AMD EPYC).", "r²SCAN single point (7 atoms, 100 k-points, spin-polarised): 9 s on 4 vCPUs (AMD EPYC).", "r²SCAN relaxation (7 atoms, 400 k-points, spin-polarised, 7 steps): 15 s on 16 vCPUs (AMD EPYC).", "r²SCAN single point with band energies, 3 runs (14 atoms, 200 k-points, spin-polarised): from 12 s (bands at 7 k-points) to 22 s (bands at 134 k-points) on 16 vCPUs (AMD EPYC), summing to 50 s.", "Together these used 38 vCPU-minutes."]}}